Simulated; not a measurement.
{"formula": "La6Co3Ag", "space_group": "P2_1/m", "property": "relaxed structure and formation energy", "method": {"name": "r²SCAN", "program": "dft", "known_error": "On alloys and other crystals with few anions or none in our tests, it missed measured formation enthalpies by 0.05 eV per atom and volumes by 1.5% on average. Its competing phases and elements may have used any of our builds. Put on one zero, their energies agreed within 0.13 meV per atom in nine of ten, but about one magnetic run in fifty ended in another state."}, "notes": ["A learned potential took the relaxation's first steps, and DFT finished it. No distortion of lower symmetry was looked for, except any that an order of spins or orbitals brings, so the crystal may be unstable against one.", "The hull is built from a list of measured and predicted phases of these elements, in the same method. Most of those were relaxed by a learned potential and then loosely by DFT, which in a few left the potential's cell as it was.", "In our tests the cohesive energies of 22 transition metals missed by 0.4 eV per atom on average, and a compound carries its elements' errors in proportion.", "The states at the Fermi level are averaged over about 0.1 eV.", "A label such as La1 counts that element's sites, in the structure's order.", "The formation energy is relative to double hcp La, ferromagnetic fcc Co (lower in r²SCAN than its usual form) and fcc Ag.", "Our list of phases has no other structure of this formula, so none was compared.", "r²SCAN puts the magnetic metals Cr, Fe and Co too low in energy beside many of their compounds, so one that has been made can seem unstable, most of all where that element is among its competing phases. In our tests, the formation energies of CoSb, Co₂P, Zr₂Co, HfCo₂, FeGe, FeSi and Cr₃Si lay about 0.1 to 0.2 eV per atom above measured ones, but those of Pt's alloys with Cr or Fe (CrPt₃, FePt, FePt₃ and Fe₃Pt) lay about as far below."], "structure": {"cell": {"a": 12.019, "b": 4.02, "c": 12.519, "beta": 112.19}, "sites": [["La", "2e", 0.0434, 0.25, 0.3716], ["La", "2e", 0.2532, 0.25, 0.7992], ["La", "2e", 0.4214, 0.25, 0.5767], ["La", "2e", 0.4322, 0.25, 0.0999], ["La", "2e", 0.7392, 0.25, 0.7356], ["La", "2e", 0.914, 0.25, 0.0638], ["Co", "2e", 0.0001, 0.25, 0.7862], ["Co", "2e", 0.4086, 0.25, 0.3371], ["Co", "2e", 0.6686, 0.25, 0.0452], ["Ag", "2e", 0.7935, 0.25, 0.4253]], "relaxed_in": "r²SCAN", "before_relaxation": {"source": "a calculated one from the Alexandria database", "space_group": "P2_1/m", "cell": {"a": 12.018, "b": 4.071, "c": 12.449, "beta": 111.88}, "sites": [["La", "2e", 0.0376, 0.25, 0.3719], ["La", "2e", 0.2525, 0.25, 0.7958], ["La", "2e", 0.4196, 0.25, 0.573], ["La", "2e", 0.4375, 0.25, 0.1072], ["La", "2e", 0.7464, 0.25, 0.73], ["La", "2e", 0.9039, 0.25, 0.0562], ["Co", "2e", 0.0052, 0.25, 0.7882], ["Co", "2e", 0.4104, 0.25, 0.3406], ["Co", "2e", 0.6648, 0.25, 0.0475], ["Ag", "2e", 0.7922, 0.25, 0.4304]]}}, "values": {"formation_energy_eV_per_atom": -0.005, "energy_above_hull_meV_per_atom": 98, "cohesive_energy_eV_per_atom": 4.07, "band_gap_eV": 0.0, "states_at_fermi_level_per_eV_per_atom": 0.66, "unenhanced_sommerfeld_coefficient_mJ_per_K2_per_mol_of_atoms": 1.56, "density_g_per_cm3": 6.63, "volume_Å3_per_atom": 28.01, "magnetic_order": "none", "dimensions_of_bonding": 3, "is_polar": false, "nearest_neighbours_Å": {"La–Co": 2.61, "La–Ag": 3.25}, "neighbours": {"La1": "2 Co at 2.73 Å (95° apart), 3 Ag (2 at 3.25 and 1 at 3.32 Å) and 7 La at 3.57 to 4.02 Å", "La2": "3 Co (2 at 2.71 and 1 at 2.98 Å), 2 Ag at 3.33 Å and 10 La at 3.56 to 4.04 Å", "La3": "3 Co (2 at 2.78 and 1 at 2.94 Å), 2 Ag at 3.27 Å and 6 La at 3.58 to 4.02 Å", "La4": "4 Co (2 at 2.67, 1 at 3.09 and 1 at 3.16 Å, the nearest two 98° apart) and 9 La at 3.56 to 4.04 Å", "La5": "3 Co (2 at 2.61 and 1 at 2.96 Å, the nearest two 101° apart), 10 La at 3.58 to 4.17 Å and 1 Ag at 4.18 Å", "La6": "3 Co (2 at 2.68 and 1 at 2.87 Å) and 8 La at 3.57 to 4.02 Å [1 more Co at 3.98 Å]", "Co1, Co2 and Co3": "6 La at 2.61 to 3.16 Å [octahedron, uneven bonds, angles 81 to 104°]", "Ag": "8 La (7 at 3.25 to 3.33 and 1 at 4.18 Å) and 2 Ag at 4.02 Å"}, "lowest_mixture_of_other_formulas": [{"formula": "La3CoAg", "space_group": "Pnma", "share_of_atoms": 0.5, "formation_energy_eV_per_atom": -0.143, "structure_is_by_analogy": true}, {"formula": "LaCo", "space_group": "P6_3/mmc", "share_of_atoms": 0.333, "formation_energy_eV_per_atom": -0.07, "structure_is_from": "our own calculations"}, {"formula": "La4Co", "space_group": "I4_1/amd", "share_of_atoms": 0.167, "formation_energy_eV_per_atom": -0.05, "structure_is_from": "Alexandria"}], "energy_above_that_mixture_meV_per_atom": 98}, "notes_on_the_results": {"notes": ["No lower state came from starting with parallel spins."]}, "run_times": {"relaxation_and_ground_state": ["The learned potential PET-OMat, first guess at the structure, which DFT may not use (20 atoms): 9 s on 4 vCPUs (Intel Xeon).", "r²SCAN single point (20 atoms, 18 k-points, spin-polarised): 2.1 min on 4 vCPUs (Intel Xeon).", "r²SCAN single point, 4 runs (20 atoms): from 33 s (90 k-points, light settings) to 62 s (168 k-points) on 16 vCPUs (Intel Xeon), summing to 3.0 min.", "r²SCAN relaxation (20 atoms, 72 k-points, 6 steps): 41 s on 16 vCPUs (Intel Xeon).", "r²SCAN single point with band energies (20 atoms, 90 k-points, bands at 148 k-points): 77 s on 16 vCPUs (Intel Xeon).", "Together these used 88 vCPU-minutes."]}}